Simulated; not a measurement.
{"material": "amorphous B₀.₆Y₀.₄O₁.₂₉N₀.₁₄ on Si₃Ge", "family": "amorphous insulators on silicon, germanium and other cubic channels", "design": {"channel": "Si3Ge", "host": "B", "guest": "Y", "share": 0.4, "nitrogen": 0.1}, "what": "band alignment of amorphous B₀.₆Y₀.₄O₁.₂₉N₀.₁₄ and Si₃Ge(001), as the mean of 10 stacks", "method": "A stack is periodic, with two abrupt interfaces on Si₃Ge(001), and has no native oxide, interlayer, hydrogen or fixed charge. The insulator has just enough extra anions to take the electrons of the faces' cut bonds. The channel is an unstrained, ordered cell of eight atoms, and not a random alloy. The insulator was melted and quenched between the faces by the learned potential PET-MAD, with every mass set to 25 u, under restraints that keep the channel whole, its back bonds free of anions, the anions apart and the film unpolarised. Then r²SCAN relaxed it for up to about eight steps at one k-point, with the channel's inner planes held, and lined up the two sides by the potentials at their atoms. The insulator's edges are medians over 6 cells of the glass alone, which PET-MAD quenched and r²SCAN relaxed. They are from PBE0 with 1/ε∞ of exact exchange, in one snapshot of PET-MAD's zero-point and 300 K vibrations. The channel's edges are HSE06's at r²SCAN's lattice, with the valence edge raised as spin–orbit coupling raises r²SCAN's. The code is our DFT code, but for the channel's lattice and spin–orbit shift and the glass's ε∞, which are VASP's. The optical permittivity is from r²SCAN in VASP.", "check_against_measurements": {"summary": "This method failed its check, against internal photoemission from one group on 12 channels and photoemission from seven groups on silicon. Between channels, a change in the insulator's conduction edge over the channel's valence edge was 0.68 eV off (root mean square), where 0.5 was allowed and predicting no change gives 0.70. A change of insulator was 0.69 eV off for electrons, against 0.64, and 0.87 for holes, against 0.92. Without silica, both were about twice as far off as predicting no change. Against internal photoemission, the conduction edges of insulators other than silica lay 0.5 eV too low on silicon, on average, and 0.5 eV too high on germanium. Barriers for holes were 0.7 eV too high on average, and Al₂O₃'s and HfO₂'s on silicon 0.9 to 2.3 eV too high. Nine of the alloy channels weren't compared, SiGe among them. The channel's gap, which the barrier for electrons subtracts, is unchecked, as are the density, the permittivity and the bonds.", "properties": {}}, "caveats": ["The potential feels no long-range field, and it sets where the ions near the interface end up, and so the interface's dipole. Melting eight pairs again in r²SCAN moved their mean barriers by up to 0.7 eV, and the standard errors leave that out.", "A stack has a gap if r²SCAN gives it over 0.3 eV at its one k-point. The others are averaged in, and the mean is unsound if they are the majority.", "By our own rule, a cell is partly crystallised if its cations' strongest Bragg peak is over half a perfect crystal's. Glassy ones have 0.15 to 0.4 of it, and some lie between.", "The hybrid's gaps of these glasses can miss those of real films by about 2 eV either way. Silica's is 9.9 eV against a measured 8.9 (Afanas'ev and Stesmans, 2000)."], "percent_of_stacks_with_a_gap": 90.0, "channel_gap_ev": 0.915, "values": {"electron_barrier_ev": 2.409, "hole_barrier_ev": 3.536, "insulator_gap_ev": 6.86, "density_g_cm3": 3.491, "optical_permittivity": 3.06}, "standard_errors_of_sampling": {"electron_barrier_ev": 0.214, "hole_barrier_ev": 0.218, "insulator_gap_ev": 0.058, "density_g_cm3": 0.038, "optical_permittivity": 0.023}, "standard_deviation_between_stacks_ev": 0.597, "with_the_glass_edges_from": {"r2scan": {"electron_barrier_ev": 1.607, "hole_barrier_ev": 2.054}, "hse06": {"electron_barrier_ev": 1.926, "hole_barrier_ev": 2.778}, "dielectric_dependent_pbe0_at_rest": {"electron_barrier_ev": 2.517, "hole_barrier_ev": 3.637}}, "partly_crystallised_but_counted_with_the_rest": {"stacks": "0 of 10", "cells_of_the_glass": "0 of 6"}, "definitions": "The barrier for holes is the channel's valence edge less the insulator's, and that for electrons is the insulator's conduction edge less the channel's. By our own rule, the glass's valence edge passes over one filled level for every 20 anions, which in oxides usually puts it 0.2 to 0.7 eV under the highest, and with nitrogen can put it further. Its conduction edge passes over up to as many empty levels that are spread over fewer than ten atoms.", "run_times": ["r²SCAN and HSE06 on the channel's crystal in our DFT code (8 atoms): 120 s on 16 vCPUs (Intel Xeon).", "melt, quench and vibrations of the glass with PET-MAD, 6 runs (114 atoms): 2,441 to 2,933 s each on 4 vCPUs (AMD EPYC).", "r²SCAN relaxation of the glass in our DFT code, 6 runs (114 atoms): 241 to 974 s each on 16 vCPUs (AMD EPYC, Intel Xeon).", "levels of the glass in our DFT code, once with HSE06 and twice with dielectric-dependent PBE0, 6 runs (114 atoms): 187 to 387 s each on 16 vCPUs (AMD EPYC, Intel Xeon).", "melt and quench of the insulator on the channel with PET-MAD, 10 runs (237 atoms): 617 to 4,186 s each on 16 vCPUs (AMD EPYC, Intel Xeon).", "r²SCAN relaxation of the stack in our DFT code, 10 runs (237 atoms): 182 to 443 s each on 16 vCPUs (AMD EPYC, Intel Xeon)."]}